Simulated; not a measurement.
{"formula": "Tl4PbPu3O12", "space_group": "Im-3m", "property": "relaxed structure and formation energy", "method": {"name": "r²SCAN+U (U = 1 eV on Pu)", "program": "dft", "known_error": "On 18 oxides and halides of Np and Pu in our tests, each left out of the fit of its elements' energies, it missed measured formation enthalpies by 0.04 eV per atom on average, but, partly against estimated enthalpies, it put some halides 0.05 to 0.27 too low."}, "notes": ["A learned potential took the relaxation's first steps, and DFT finished it. No distortion of lower symmetry was looked for, except any that an order of spins or orbitals brings, so the crystal may be unstable against one.", "The values with spin–orbit coupling rest on a further run, with no atom moved and the spins started along c. All the others leave it out. Without spin–orbit coupling, the formation energy of a compound of Pb or Bi is probably too low.", "The hull is built from a list of measured and predicted phases of these elements, in the same method. Most of those were relaxed by a learned potential and then loosely by DFT, which in a few left the potential's cell as it was.", "The energies of the metals with a U, and of O₂, F₂ and Cl₂, each have a shift that is fitted to measured formation enthalpies.", "The density takes Pu's mass number as 244.", "A label such as O1 counts that element's sites, in the structure's order.", "The formation energy is relative to hcp Tl, fcc Pb, Pu's fitted energy and O₂'s fitted energy.", "Our list of phases has no other structure of this formula, so none was compared.", "The moments on plutonium are the spins alone, without the orbital moment, which opposes the spin and is usually as large or larger. The real moments on plutonium, and their order, may be quite different, or they may vanish.", "Plutonium has no stable isotope, so this crystal is radioactive.", "The formation energy isn't corrected for spin–orbit coupling.", "In our tests on NpO₂ and PuO₂, the gap in r²SCAN+U was 0.9 to 1.4 eV too narrow (against the measured gaps in McCleskey et al., J. Appl. Phys. 113, 013515, 2013).", "With spin–orbit coupling a gap in r²SCAN+U is usually too narrow, so it needn't be nearer the real one than the gap without.", "r²SCAN+U can choose the wrong magnetic order, or give one to a crystal that really has none."], "caution": "Some of these results are doubtful; see the notes after them.", "values": {"formation_energy_eV_per_atom": -1.963, "energy_above_hull_meV_per_atom": 178, "band_gap_eV": 1.18, "density_g_per_cm3": 9.79, "volume_Å3_per_atom": 16.54, "magnetic_order": "antiferromagnetic", "kind_of_order_is_decided_in_this_method": true, "net_moment_μB_per_formula_unit": 0.0, "band_gap_with_spin_orbit_eV": 1.05, "dimensions_of_bonding": 3, "is_polar": false, "nearest_neighbours_Å": {"Pu–O": 1.9, "Pb–O": 2.45, "Tl–O": 3.08}, "neighbours": {"Tl": "12 O (6 at 3.08 and 6 at 3.09 Å) [TlO₁₂ cuboctahedron]", "Pb": "6 O at 2.45 Å [PbO₆ octahedron]", "Pu": "6 O (2 at 1.90 and 4 at 2.18 Å, the nearest two 180° apart) [PuO₆ octahedron, uneven bonds]", "O1": "2 Pu at 2.18 Å (180° apart) and 4 Tl at 3.08 Å", "O2": "1 Pu at 1.90 Å, 1 Pb at 2.45 Å and 4 Tl at 3.09 Å"}, "shortest_distances_of_other_pairs_Å": {"Tl–Pb": 3.77, "Tl–Pu": 3.77}, "lowest_mixture_of_other_formulas": [{"formula": "PuO2", "space_group": "Fm-3m", "share_of_atoms": 0.45, "formation_energy_eV_per_atom": -3.613, "structure_is_from": "the Materials Project"}, {"formula": "Tl2O3", "space_group": "Ia-3", "share_of_atoms": 0.333, "formation_energy_eV_per_atom": -0.872, "structure_is_from": "the Materials Project"}, {"formula": "Tl4O3", "space_group": "P2_1/m", "share_of_atoms": 0.117, "formation_energy_eV_per_atom": -0.791, "structure_is_from": "the Materials Project"}, {"formula": "PbO", "space_group": "P4/nmm", "share_of_atoms": 0.1, "formation_energy_eV_per_atom": -1.322, "structure_is_from": "the Materials Project"}], "energy_above_that_mixture_meV_per_atom": 178}, "structure": {"cell": {"a": 8.713}, "sites": [["Tl", "8c", 0.25, 0.25, 0.25], ["Pb", "2a", 0, 0, 0], ["Pu", "6b", 0, 0.5, 0.5], ["O", "12d", 0.25, 0, 0.5], ["O", "12e", 0.2816, 0, 0]], "relaxed_in": "r²SCAN+U (U = 1 eV on Pu)", "before_relaxation": {"source": "a calculated one from the Alexandria database", "space_group": "Im-3m", "cell": {"a": 8.782}, "sites": [["Tl", "8c", 0.25, 0.25, 0.25], ["Pb", "2a", 0, 0, 0], ["Pu", "6b", 0, 0.5, 0.5], ["O", "12d", 0.25, 0, 0.5], ["O", "12e", 0.2812, 0, 0]]}}, "notes_on_the_results": {"notes": ["Through its 12 O, Tl shares faces with 6 Tl, 2 Pb and 6 Pu, and corners with 12 Tl. Through its 6 O, Pb shares faces with 8 Tl, and corners with 6 Pu. Through its 6 O, Pu shares faces with 8 Tl, and corners with 2 Pb and 4 Pu (Pu–O–Pu 180°).", "An order of the f orbitals shifts atoms by up to 0.09 Å, which is averaged out in the structure that is given. Before that averaging, Pu has 6 O at 1.90 to 2.26 Å.", "Occupations of the f shells' natural orbitals, out of 1 for each spin, with U = 1 eV on Pu: Pu, majority 0.99, 0.98, 0.59, 0.39, 0.27, 0.23, 0.20 and minority 0.39, 0.25, 0.20, 0.15, 0.14, 0.08, 0.01. These 5f orbitals are found without spin–orbit coupling, which would mix them, so the real states are combinations of them.", "The electrons with a U may settle in several states, and this is the lowest that a search found in this cell. The orbitals with a U have less symmetry than the starting structure, and the atoms were free to follow.", "Whether the band gap is direct is left open, since the calculated cell, of 40 atoms, is nearly 8 copies of a smaller one, whose bands it folds together.", "Its band edges weren't searched for again with spin–orbit coupling, so its gap with that may be too wide."]}, "run_times": {"relaxation_and_ground_state": ["The learned potential PET-OMat, first guess at the structure, which DFT may not use (20 atoms): 8 s on 4 vCPUs (Intel Xeon).", "r²SCAN+U single point, 8 runs (20 atoms): from 17 s (3×3×3 k-mesh, light settings) to 96 s (3×3×3 k-mesh, spin-polarised) on 4 vCPUs (Intel Xeon), summing to 7.2 min.", "r²SCAN+U single point, 8 runs (spin-polarised): from 18 s (20 atoms, 3×3×3 k-mesh) to 2.2 min (40 atoms, 14 k-points, light settings) on 16 vCPUs (Intel Xeon), summing to 9.9 min.", "r²SCAN+U search for the lowest filling of the orbitals, 3 runs (spin-polarised, light settings): from 95 s to 5.6 min (both of those: 20 atoms, 2×2×2 k-mesh) on 4 vCPUs (Intel Xeon), summing to 9.0 min.", "r²SCAN+U relaxation (20 atoms, 3×3×3 k-mesh, spin-polarised, 17 steps): 8.8 min on 4 vCPUs (Intel Xeon).", "r²SCAN+U relaxation, 5 runs (spin-polarised): from 1.9 min (20 atoms, 5×5×5 k-mesh, 2 steps) to 83 min (40 atoms, 80 k-points, 8 steps) on 16 vCPUs (Intel Xeon), summing to 92 min.", "r²SCAN+U single point with band energies, 4 runs (40 atoms, spin-polarised): from 2.8 min (12 k-points, bands at 14 k-points) to 14 min (80 k-points, bands at 100 k-points) on 16 vCPUs, summing to 36 min.", "r²SCAN+U+SOC single point with band energies (40 atoms, 12 k-points, bands at 14 k-points): 23 min on 16 vCPUs (Intel Xeon).", "Together these used 45 vCPU-hours."]}}